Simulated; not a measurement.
{"title": "HF replacing OH on (*Ge)₂(*GeH)Si(OH), on Si₀.₅Ge₀.₅(100), with OH on each dimer's Si and H on its Ge, on alternate sides of the row, at site 4", "sort": "exchange of an end group", "process": "chemical etching, by neutral molecules or atoms in a vacuum, with no ions, light or solvent", "equation": "(*Ge)₂(*GeH)Si(OH) + HF(g) → (*Ge)₂(*GeH)SiF + H₂O(g)", "notation": "A star marks an atom that is bound to the rest of the solid, a dot a dangling bond, and (g) one molecule or atom in the gas.", "surface": "Si₀.₅Ge₀.₅(100), with OH on each dimer's Si and H on its Ge, on alternate sides of the row.", "molecules": ["HF, hydrogen fluoride"], "series": [{"series": "A molecule breaks one of a surface atom's bonds (the proton's relay: none; the surface: Si₀.₅Ge₀.₅(100), with OH on each dimer's Si and H on its Ge, on alternate sides of the row; the site: 4; the bond: to OH; the atom's end groups: (OH); the atom's bonds to the solid: 3)", "what_changes": "the etchant", "here": "HF"}, {"series": "A molecule breaks one of a surface atom's bonds (the etchant: HF; the surface: Si₀.₅Ge₀.₅(100), with OH on each dimer's Si and H on its Ge, on alternate sides of the row; the site: 4; the bond: to OH; the atom's end groups: (OH); the atom's bonds to the solid: 3)", "what_changes": "the proton's relay", "here": "none"}, {"series": "A molecule breaks one of a surface atom's bonds (the etchant: HF; the proton's relay: none; the atom's end groups: (OH); the atom's bonds to the solid: 3; the kind of bond: an end group's)", "what_changes": "the surface and its site", "here": "Si₀.₅Ge₀.₅(100), with OH on each dimer's Si and H on its Ge, on alternate sides of the row; site 4; (*Ge)₂(*GeH)Si(OH); bond to OH"}], "method": {"slab": "The slab was cut from the bulk crystal, with 7 atomic layers and an H-capped back. The lowest 2 layers and their H are held. The best arrangements from annealing with the learned potential PET-MAD-S were at most 0.01 eV lower in DFT. For this record DFT relaxed all but the 32 held atoms of the slab's 84 (Ge₂₈Si₂₈H₂₄O₄), in a periodic cell of 11.07 by 11.07 Å at 90° (1.22 nm²) that is 25 Å high. The cell's sides and the held atoms' places were set beforehand, with our DFT code, another plane-wave PAW code.", "dft": "Plane-wave PAW DFT in VASP 6.6.1, with a cutoff of 500 eV, a 2×2 mesh of k-points shifted from Γ by 0.5 and 0.5 of a step, Gaussian smearing of 0.01 eV and a dipole correction. Each gas is one molecule in a box, at the same cutoff. The PAW datasets are VASP's F_GW_new, Ge_GW, H_GW, O_GW_new and Si, whose projectors are applied in real space on slabs. Structures were converged on r²SCAN+rVV10's own forces, to 0.03 eV/Å unless a doubt says otherwise, by our optimiser, in which a learned potential only chooses the next point. Each energy is then a single point from a fresh start, with its total moment held at a whole number. Where a closed shell on a slab had orbitals that polarise easily, or a narrow gap, a start with opposed moments was tried too, and a triplet if that won, if the gap was narrow or, in r²SCAN+rVV10, if one atom had filled and empty levels close together. A molecule with a small gap was tried at other total moments. Other methods began from r²SCAN+rVV10's moments, and on a slab kept an open shell's total. The lowest state is given, and that search can miss a lower one. The values in HSE06-D3(BJ), rev-vdW-DF2 and RPBE are such single points on r²SCAN+rVV10's structures, and not those methods' own minima or saddles. RPBE has no dispersion term, so can put a state that dispersion binds, as it does a large adsorbed molecule, far too high. Short launches in RPBE start each run, seed its spins, and print the charges of r²SCAN+rVV10's orbitals, which they then hold still. Their energies and forces, of which VASP can warn, aren't used. HSE06's exact exchange is on VASP's coarser grid (PRECFOCK = Fast), which by an estimate puts about 1% of such cases off by 0.02 to 0.05 eV, or over 10% of a small value.", "search": "Paths were searched with the potential PET-MAD (PET-MAD-S 1.6, learned from r²SCAN without spin), with D3(BJ) added. From 1 choice of reacting atoms it relaxed 179 poses with the bonds half made, tried to climb from 26 of them to saddles, and drove the bonds from 16 other starts, and found 41 paths, repeats included. 2 of the lowest paths were then tried in DFT. The record gives one that runs downhill from the gas if there is one, and otherwise the lowest, preferring those without side reactions. Each saddle has a negative curvature in DFT, and was followed down on both sides. A lower path, or another reaction altogether, may exist. Any barrier between the gas and the path's start wasn't searched for in DFT. Beside those counts, a second search from 37 new starts, with another learned potential, offered DFT one further path. The lowest product was also sought by a second search, from new starts.", "clusters": "A value “on a cluster” is the slab's in HSE06-D3(BJ), plus the named method's less HSE06-D3(BJ)'s on H11FGe3OSi, which is cut from each structure around the reacting atoms, with H on its 8 cut bonds. A gas is its own cluster. Those runs are PySCF's, all-electron and scalar-relativistic (X2C), with density fitting and no counterpoise correction. The functionals are in x2c-TZVPPall with added diffuse functions, and the VV10 and rVV10 terms are evaluated on densities that were converged without them. CCSD(T) is on restricted Hartree–Fock orbitals in x2c-TZVPPall, with a frozen core, and without the empty natural orbitals that MP2 and HSE06 hardly fill. MP2 adds those orbitals and the step to x2c-QZVPPall with diffuse functions, without extrapolating. Whatever the cluster leaves out, such as most of a molecule's binding by dispersion, stays the hybrid's. As a test of the cut, the change from r²SCAN+rVV10 to HSE06-D3(BJ) in the barrier differs by 0.02 eV between cluster and slab, or 2% of that value. In six steps of deposition, ωB97M-V's values on a cluster lay a mean 0.07 eV (6%) from its values on the whole slab in our DFT code, mostly binding more, and 0.19 eV (25%) for one adsorption.", "zero_point_terms": "They are harmonic, from the vibrations of 9 atoms at and around the reacting bonds, with all the others held. DFT's are from central differences of 0.03 Å, which soften the turning of an X–H, so that a free H₂'s or HF's reads up to about 200i cm⁻¹. "}, "known_errors": ["Where 17 saddles from the same search were set against experiments, mostly for small molecules on silicon and metals, r²SCAN+rVV10's energy from the gas was off by 0.38 eV on average (70% of their mean size), and too low in 16. Against seven measured activation energies of eliminations from silanes, halodisilanes and germanes in the gas, r²SCAN+rVV10 with zero-point terms was off by 0.18 eV on average (8%), and missed our mark on the changes between like reactions (0.28 eV off, or about 100% of their mean size). On those molecules ωB97M-V (7%) and CCSD(T) (5%) met our marks. The highest step of one atom's removal didn't predict the measured activation energies of eight whole etches of Si and SiO₂, and missed our mark. Three of those, all by halogens or their atoms, had a stage for which no path to a stable product was found, and the other five were off by 0.8 eV on average (about 80%). These checks, and any counts of repeated searches, are from calculations in our DFT code, another code. The quickest 26 of 28 steps that were searched afresh in both codes had the same sort of outcome, though in one a search found only a part of the path. Their r²SCAN+rVV10 barriers and other energies differed by a mean 0.018 eV (under 2%), and by at most 0.05 eV but for two reaction energies (0.13 and 0.28 eV), whose searches probably found different products. The other 2 weren't compared.", "In a random 44 steps with a whole barrier, a harder search from another seed moved that by a mean 0.04 eV (3%), and lowered no highest saddle by over 0.05 eV, but in two it found only a barrier 0.3 or 0.5 eV (5 or 48%) higher. Of eight with a partial or stray path, it lowered one by 1.05 eV (75% of those barriers' mean). Of 11 with no barrier, it gave a saddle in one. ", "Energies are electronic ones, extrapolated to no smearing, with no zero-point, thermal or entropy terms and no spin–orbit coupling. They hold for this slab and coverage, and the slab's size wasn't varied for this case."], "doubts": ["The alloy is one random arrangement, with each layer half Ge and every dimer Si–Ge, whereas Ge gathers at a real face."], "reacting_bonds": {"mechanism_searched": "The reacting Si atom gains F, and the O atom from which it parts gains H.", "site_and_mechanism": "directly", "bonds_to_form": ["Si53–F85", "O79–H86"], "bonds_to_break": ["F85–H86", "Si53–O79"]}, "outcome": "One saddle was found on the path.", "values": [{"quantity": "barrier", "definition": "The energy of the saddle less that of the adsorbed complex. The path itself starts 0.07 eV above the latter, and no barrier between those two was calculated.", "eV": {"r²SCAN+rVV10": 1.13, "CCSD(T) on a cluster": 1.3, "HSE06-D3(BJ)": 1.2, "rev-vdW-DF2": 1.04, "RPBE": 1.11, "ωB97M-V on a cluster": 1.16}, "agreement": "The slab's 3 methods with dispersion span 0.16 eV, or 14% of r²SCAN+rVV10's value.", "zero_point_term_to_add_eV": {"r²SCAN+rVV10": -0.02}}, {"quantity": "saddle's energy from the gas", "definition": "The energy of the saddle less that of the reactants apart. It's negative where the saddle lies below the gas's level.", "eV": {"r²SCAN+rVV10": 0.42, "CCSD(T) on a cluster": 0.72, "HSE06-D3(BJ)": 0.57, "rev-vdW-DF2": 0.38, "RPBE": 0.8, "ωB97M-V on a cluster": 0.55}, "agreement": "The slab's 3 methods with dispersion agree on the sign, and span 0.19 eV, or 45% of r²SCAN+rVV10's value. RPBE, without dispersion, has the same sign as r²SCAN+rVV10.", "zero_point_term_to_add_eV": {"r²SCAN+rVV10": 0.07}}, {"quantity": "reverse barrier", "definition": "The energy of the saddle less that of the path's end.", "eV": {"r²SCAN+rVV10": 1.29, "CCSD(T) on a cluster": 1.5, "HSE06-D3(BJ)": 1.35, "rev-vdW-DF2": 1.19, "RPBE": 1.27, "ωB97M-V on a cluster": 1.38}, "agreement": "The slab's 3 methods with dispersion span 0.16 eV, or 12% of r²SCAN+rVV10's value.", "zero_point_term_to_add_eV": {"r²SCAN+rVV10": -0.03}}, {"quantity": "adsorption energy", "definition": "The energy of the adsorbed complex less that of the reactants apart. It's negative where the gas binds, before it reacts. Only places near the reacting sites were searched.", "eV": {"r²SCAN+rVV10": -0.7, "CCSD(T) on a cluster": -0.58, "HSE06-D3(BJ)": -0.63, "rev-vdW-DF2": -0.66, "RPBE": -0.31, "ωB97M-V on a cluster": -0.61}, "agreement": "The slab's 3 methods with dispersion agree on the sign, and span 0.07 eV, or 10% of r²SCAN+rVV10's value. RPBE, without dispersion, has the same sign as r²SCAN+rVV10.", "zero_point_term_to_add_eV": {"r²SCAN+rVV10": 0.08}}, {"quantity": "reaction energy", "definition": "The energy of the products apart less that of the reactants apart. It's negative where the step releases energy. The surface after was relaxed from this path's end, and may not be in its lowest form.", "eV": {"r²SCAN+rVV10": -0.4, "CCSD(T) on a cluster": -0.38, "HSE06-D3(BJ)": -0.36, "rev-vdW-DF2": -0.39, "RPBE": -0.46, "ωB97M-V on a cluster": -0.39}, "agreement": "The slab's 3 methods with dispersion agree on the sign, and span 0.04 eV, or 10% of r²SCAN+rVV10's value. RPBE, without dispersion, has the same sign as r²SCAN+rVV10.", "zero_point_term_to_add_eV": {"r²SCAN+rVV10": 0.03}}, {"quantity": "reaction energy before anything leaves", "definition": "The energy of the path's end less that of the reactants apart.", "eV": {"r²SCAN+rVV10": -0.87, "CCSD(T) on a cluster": -0.79, "HSE06-D3(BJ)": -0.78, "rev-vdW-DF2": -0.82, "RPBE": -0.47, "ωB97M-V on a cluster": -0.83}, "agreement": "The slab's 3 methods with dispersion agree on the sign, and span 0.09 eV, or 10% of r²SCAN+rVV10's value. RPBE, without dispersion, has the same sign as r²SCAN+rVV10.", "zero_point_term_to_add_eV": {"r²SCAN+rVV10": 0.1}}, {"quantity": "desorption energy of what leaves", "definition": "The energy of the products apart less that of the path's end. It includes the surface's relaxation afterwards, and no barrier to it was searched for.", "eV": {"r²SCAN+rVV10": 0.46, "CCSD(T) on a cluster": 0.41, "HSE06-D3(BJ)": 0.42, "rev-vdW-DF2": 0.43, "RPBE": 0.01, "ωB97M-V on a cluster": 0.44}, "agreement": "The slab's 3 methods with dispersion agree on the sign, and span 0.04 eV, or 9% of r²SCAN+rVV10's value.", "zero_point_term_to_add_eV": {"r²SCAN+rVV10": -0.07}}], "rate_constants": {"about": "log₁₀ of rates in s⁻¹ over one saddle at one site, by harmonic transition-state theory. Each takes its method's energies, and r²SCAN+rVV10's quantum vibrations of the atoms that the zero-point terms cover, with those under 50 cm⁻¹ raised to that. The spread is that of the methods with dispersion. It isn't the whole error, since tunnelling, other paths, anharmonic motion and the other atoms' entropy are left out. None is given where a barrier is too low for the theory, or from a molecule that the method binds by under 3kT. They haven't been checked against measurements, and aren't rates of growth or etching.", "tables": [{"of": "From the gas over the saddle. It's for a free site and an ideal gas at 1 Torr, and holds while adsorbed molecules mostly desorb again. None is given where they would mostly fill the site.", "rates": [{"celsius": 25, "log10_per_second": {"r²SCAN+rVV10": null, "CCSD(T) on a cluster": -10.5, "HSE06-D3(BJ)": -8.1, "rev-vdW-DF2": null, "RPBE": -12.0, "ωB97M-V on a cluster": -7.7}}, {"celsius": 250, "log10_per_second": {"r²SCAN+rVV10": -2.3, "CCSD(T) on a cluster": -5.1, "HSE06-D3(BJ)": -3.7, "rev-vdW-DF2": -1.8, "RPBE": -5.9, "ωB97M-V on a cluster": -3.5}, "spread_in_decades": 3.3}, {"celsius": 600, "log10_per_second": {"r²SCAN+rVV10": -0.5, "CCSD(T) on a cluster": -2.2, "HSE06-D3(BJ)": -1.3, "rev-vdW-DF2": -0.2, "RPBE": -2.7, "ωB97M-V on a cluster": -1.2}, "spread_in_decades": 2.0}]}, {"of": "From the adsorbed complex over the saddle. The molecule can desorb instead, so this doesn't rank gases by how readily they react.", "rates": [{"celsius": 25, "log10_per_second": {"r²SCAN+rVV10": -6.5, "CCSD(T) on a cluster": -9.4, "HSE06-D3(BJ)": -7.8, "rev-vdW-DF2": -5.0, "RPBE": -6.3, "ωB97M-V on a cluster": -7.2}, "spread_in_decades": 4.4}, {"celsius": 250, "log10_per_second": {"r²SCAN+rVV10": 1.5, "CCSD(T) on a cluster": -0.1, "HSE06-D3(BJ)": 0.8, "rev-vdW-DF2": 2.4, "RPBE": 1.7, "ωB97M-V on a cluster": 1.2}, "spread_in_decades": 2.5}, {"celsius": 600, "log10_per_second": {"r²SCAN+rVV10": 5.8, "CCSD(T) on a cluster": 4.8, "HSE06-D3(BJ)": 5.3, "rev-vdW-DF2": 6.3, "RPBE": null, "ωB97M-V on a cluster": 5.5}, "spread_in_decades": 1.5}]}, {"of": "Backwards from the path's end over the saddle. The molecule can desorb instead, so this doesn't rank gases by how readily they react.", "rates": [{"celsius": 25, "log10_per_second": {"r²SCAN+rVV10": -9.3, "CCSD(T) on a cluster": -12.9, "HSE06-D3(BJ)": -10.3, "rev-vdW-DF2": -7.6, "RPBE": null, "ωB97M-V on a cluster": -10.8}, "spread_in_decades": 5.3}, {"celsius": 250, "log10_per_second": {"r²SCAN+rVV10": -0.3, "CCSD(T) on a cluster": -2.4, "HSE06-D3(BJ)": -0.9, "rev-vdW-DF2": 0.6, "RPBE": null, "ωB97M-V on a cluster": -1.2}, "spread_in_decades": 3.0}, {"celsius": 600, "log10_per_second": {"r²SCAN+rVV10": 4.4, "CCSD(T) on a cluster": 3.2, "HSE06-D3(BJ)": 4.1, "rev-vdW-DF2": 5.0, "RPBE": null, "ωB97M-V on a cluster": 3.9}, "spread_in_decades": 1.8}]}]}, "notes": ["A separate search over sites and conformers found no product of this equation alone that lies more than 0.05 eV below this path's."], "states": {"about": "All of these are r²SCAN+rVV10's, unless a key names another method. An atom's number is its place in the cell, and a bonded neighbour is any atom within about 1.3 times the sum of the covalent radii, which at a saddle can be a mere contact. Energies count from the surface before the step, with any arriving gas far away. An imaginary wavenumber is from DFT's curvature along a direction that the optimiser's model gave, so its size is roughly a lower limit. Stiff vibrations are the harmonic ones above 1300 cm⁻¹, of the atoms around the reacting bonds alone. A slab's gap and edges are those of the whole thin slab at its k-points, surface states and underside included, so they aren't the material's own. Those points omit Γ, so they can overstate even the slab's gap, and serve only to compare states. Where a molecule has no bound empty level, its LUMO is a state of its box. The dipole is the whole cell's, and is positive where its positive end is on top. Bader's charges are left out where their basins were doubtful, and on a slab with covalent bonds between like atoms, where their signs can mislead. Hirshfeld's are on another scale, and are usually several times smaller. ", "in_order": [{"state": "the surface before the step", "is": "a minimum", "lengths_Å": {"Si53–O79": 1.66}, "stiff_vibrations_per_cm": [2060, 3805], "bonded_neighbours_Å": {"Si53": "O79 1.66, Ge46 2.39, Ge45 2.39, Ge50 2.46", "O79": "H80 0.96, Si53 1.66"}, "hirshfeld_charges_e": {"Si53": 0.18, "O79": -0.3}, "gap_eV": {"r²SCAN+rVV10": 1.49, "HSE06-D3(BJ)": 1.89}, "band_edges_from_the_vacuum_eV": {"r²SCAN+rVV10": {"highest_filled": -4.73, "lowest_empty": -3.24}, "HSE06-D3(BJ)": {"highest_filled": -4.99, "lowest_empty": -3.1}}, "dipole_e_Å": 0.22}, {"state": "the arriving gas", "is": "a molecule of HF", "lengths_Å": {"F85–H86": 0.92}, "stiff_vibrations_per_cm": [4055], "bonded_neighbours_Å": {"F85": "H86 0.92", "H86": "F85 0.92"}, "hirshfeld_charges_e": {"F85": -0.22, "H86": 0.22}, "homo_lumo_gap_eV": {"r²SCAN+rVV10": 9.72, "HSE06-D3(BJ)": 10.73}}, {"state": "the adsorbed complex", "is": "a minimum off the path, the lowest that was found with the gas whole, which may lie at another site", "energy_eV": -0.7, "lengths_Å": {"F85–H86": 0.96, "H86–O79": 1.57, "F85–H83": 1.91}, "stiff_vibrations_per_cm": [2062, 3154, 3782], "bonded_neighbours_Å": {"O79": "H80 0.96, Si53 1.70", "H83": "O82 0.97", "F85": "H86 0.96", "H86": "F85 0.96"}, "hirshfeld_charges_e": {"O79": -0.24, "H83": 0.13, "F85": -0.19, "H86": 0.13}, "gap_eV": {"r²SCAN+rVV10": 1.49, "HSE06-D3(BJ)": 1.89}, "dipole_e_Å": 0.17}, {"state": "the path's start", "is": "a minimum", "energy_eV": -0.63, "lengths_Å": {"Si53–F85": 3.48, "O79–H86": 1.61, "F85–H86": 0.96, "Si53–O79": 1.7}}, {"state": "the saddle", "is": "a saddle", "energy_eV": 0.42, "lengths_Å": {"Si53–F85": 2.09, "O79–H86": 1.05, "F85–H86": 1.38, "Si53–O79": 1.86}, "angles_deg": {"H86–F85–Si53": 71, "O79–Si53–F85": 68, "F85–H86–O79": 131, "Si53–O79–H86": 88}, "imaginary_wavenumber_per_cm": 379, "stiff_vibrations_per_cm": [1348, 2090, 2472, 3715], "bonded_neighbours_Å": {"Si53": "O79 1.86, F85 2.09, Ge45 2.40, Ge46 2.44, Ge50 2.44", "O79": "H80 0.97, H86 1.05, Si53 1.86", "F85": "Si53 2.09", "H86": "O79 1.05"}, "hirshfeld_charges_e": {"Si53": 0.18, "O79": -0.16, "F85": -0.25, "H86": 0.14}, "gap_eV": {"r²SCAN+rVV10": 1.49, "HSE06-D3(BJ)": 1.89}, "dipole_e_Å": 0.34}, {"state": "the path's end", "is": "a minimum", "energy_eV": -0.87, "lengths_Å": {"Si53–F85": 1.63, "O79–H86": 0.96, "F85–H86": 2.26, "Si53–O79": 3.5}, "stiff_vibrations_per_cm": [1598, 2065, 3654, 3816], "bonded_neighbours_Å": {"Si53": "F85 1.63, Ge46 2.38, Ge45 2.40, Ge50 2.45", "O79": "H86 0.96, H80 0.97", "F85": "Si53 1.63", "H86": "O79 0.96"}, "hirshfeld_charges_e": {"Si53": 0.19, "O79": -0.27, "F85": -0.19, "H86": 0.14}, "gap_eV": {"r²SCAN+rVV10": 1.47, "HSE06-D3(BJ)": 1.88}, "dipole_e_Å": 0.26}, {"state": "the surface after the step", "is": "a minimum", "lengths_Å": {"Si53–F85": 1.61}, "stiff_vibrations_per_cm": [2072], "bonded_neighbours_Å": {"Si53": "F85 1.61, Ge46 2.38, Ge45 2.39, Ge50 2.45", "F85": "Si53 1.61"}, "hirshfeld_charges_e": {"Si53": 0.19, "F85": -0.2}, "gap_eV": {"r²SCAN+rVV10": 1.49, "HSE06-D3(BJ)": 1.89}, "band_edges_from_the_vacuum_eV": {"r²SCAN+rVV10": {"highest_filled": -4.96, "lowest_empty": -3.47}, "HSE06-D3(BJ)": {"highest_filled": -5.23, "lowest_empty": -3.34}}, "dipole_e_Å": 0.06}, {"state": "the leaving gas", "is": "a molecule of H₂O", "lengths_Å": {"O79–H86": 0.96}, "stiff_vibrations_per_cm": [1636, 3783, 3886], "bonded_neighbours_Å": {"O79": "H80 0.96, H86 0.96", "H86": "O79 0.96"}, "hirshfeld_charges_e": {"O79": -0.31, "H86": 0.15}, "homo_lumo_gap_eV": {"r²SCAN+rVV10": 7.2, "HSE06-D3(BJ)": 7.96}}]}, "structures": {"about": "Positions in Å of the reacting groups and the atoms that hold them, with the vacuum along +z. The minima and saddles are r²SCAN+rVV10's. The slab is periodic in its plane, so two bonded atoms may be printed a cell apart.", "the path's start": "Ge45 9.64 4.22 13.85; Ge46 12.37 6.98 13.97; Ge50 8.76 7.82 15.11; Si53 10.48 6.07 15.11; O79 10.71 5.57 16.73; H80 11.37 6.06 17.23; F85 8.40 5.48 17.84; H86 9.29 5.49 17.48", "the saddle": "Ge45 9.65 4.19 13.89; Ge46 12.29 6.95 13.96; Ge50 8.77 7.88 15.12; Si53 10.39 6.06 15.20; O79 11.34 5.69 16.76; H80 11.91 6.41 17.08; F85 9.13 5.47 16.77; H86 10.42 5.57 17.25", "the path's end": "Ge45 9.64 4.22 13.87; Ge46 12.38 6.99 13.97; Ge50 8.78 7.79 15.13; Si53 10.52 6.06 15.12; O79 13.75 5.46 16.35; H80 14.61 5.63 16.75; F85 10.87 5.65 16.66; H86 13.09 5.59 17.04"}, "run_times": ["search for the step's paths with the learned potential PET-MAD and D3(BJ) (86 atoms): 3,077 s on 16 vCPUs (AMD EPYC).", "starts for a second search with the learned potential PET-MAD and D3(BJ) (86 atoms): 364 s on 8 vCPUs (AMD EPYC).", "searches for saddles and their ends with a learned potential, and not DFT (86 atoms): 37 s on one shared H100.", "single points on a second search's paths with the learned potential PET-MAD and D3(BJ) (86 atoms): 56 s on 4 vCPUs (AMD EPYC).", "search for the lowest product with the learned potential PET-MAD and D3(BJ) (86 atoms): 171 s on 16 vCPUs (AMD EPYC).", "first guesses at the step's saddles with the learned potential PET-MAD and D3(BJ) (86 atoms): 340 s on 16 vCPUs (AMD EPYC).", "relaxations with a learned potential, and not DFT (83 atoms): 13 s on one shared H100.", "checks of the proposed structures with the learned potential PET-MAD and D3(BJ) (86 atoms): 28 s on 8 vCPUs (AMD EPYC).", "single points of a molecule or a capped cluster in HSE06-D3(BJ), ωB97M-V, r²SCAN+rVV10, in a triple-zeta basis, in PySCF, 7 runs (2 to 17 atoms): 10 to 157 s each on 8 vCPUs (AMD EPYC, Intel Xeon).", "CCSD(T) of a molecule or a capped cluster in a triple-zeta basis, with MP2 in a quadruple-zeta one, in PySCF, 5 runs (14 to 17 atoms): 366 to 806 s each on 16 vCPUs (AMD EPYC, Intel Xeon).", "CCSD(T) of a molecule or a capped cluster in a triple-zeta basis, with MP2 in a quadruple-zeta one, in PySCF, 2 runs (2 to 3 atoms): 7 to 10 s each on 8 vCPUs (AMD EPYC)."]}